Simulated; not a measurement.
{"formula": "HfRhGe2", "space_group": "Pbam", "property": "Bader charges", "method": {"name": "r²SCAN, with Bader's analysis of the density", "program": "our DFT code", "known_error": "In our tests on over 100 crystals, our DFT code's and VASP's mean charges of an element differed by 0.01 e in the median, and by about 0.3 e at most, in perchlorates, where our DFT code's match a calculation with all the electrons."}, "notes": ["Sites are numbered by element in the order of the structure's list, and are given only where an element's atoms differ by 0.05 e or more.", "A Bader charge is not an oxidation state: in a salt it's usually smaller, and in an alloy it also counts how the atoms share the space.", "Our own script averages the atoms' charges, and gives any maximum of the density on a bond between two like atoms of a non-metal or metalloid to those atoms.", "Electrons between the atoms, as in an electride, count as an atom's unless the density has a maximum there.", "The values leave out spin–orbit coupling."], "structure": {"cell": {"a": 9.283, "b": 10.486, "c": 7.987}, "sites": [["Hf", "4g", 0.1631, 0.1819, 0], ["Hf", "8i", 0.1693, 0.4528, 0.2447], ["Rh", "4e", 0, 0, 0.2474], ["Rh", "8i", 0.0997, 0.7459, 0.2518], ["Ge", "4g", 0.0406, 0.6146, 0], ["Ge", "4g", 0.1338, 0.8997, 0], ["Ge", "4h", 0.044, 0.6122, 0.5], ["Ge", "4h", 0.1381, 0.9062, 0.5], ["Ge", "8i", 0.1548, 0.1831, 0.3483]], "relaxed_in": "r²SCAN", "starting_structure": "a measured one from the Crystallography Open Database"}, "values": {"mean_charges_e": {"Hf": 1.55, "Rh": -0.75, "Ge": -0.4}, "charges_of_unlike_sites_e": {"Hf1": 1.61, "Hf2": 1.52, "Ge1": -0.91, "Ge2": -0.64, "Ge3": -0.42, "Ge4": -0.09, "Ge5": -0.19}, "mean_basin_volumes_Å3": {"Hf": 14.1, "Rh": 17.0, "Ge": 16.8}}, "ground_state": {"method": "r²SCAN", "program": "our DFT code", "energy_above_hull_meV_per_atom": 48, "magnetic_order": "none"}, "run_times": {"this_property": ["Our DFT code, r²SCAN single point with Bader charges (48 atoms, 120 k-points): 4.8 min on 16 vCPUs (Intel Xeon)."]}}